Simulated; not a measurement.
{"formula": "BaNpO3", "space_group": "Pnma", "property": "orbital make-up of the electronic states", "method": {"name": "r²SCAN+U (U = 1 eV on Np), with Löwdin's projections of the states", "program": "dft", "known_error": "We haven't tested it with a U on an f shell, and without a U another choice of orbitals often changes a share by 10 to 60% of itself, and typically moves a centre by 0.1 eV, or by 0.3 for an early metal's d and 0.7 for a metal's p."}, "notes": ["The DFT code projects the states on free atoms' orbitals, made orthogonal by Löwdin's method, and our own script averages over energy, so counts and shares are approximate.", "A shell's centre is the mean energy of the middle 80% of its filled states, over all its element's atoms, and its marks are the means around their 10% and 90% points. Its count includes its share of the bonds, so a formally empty shell has one too.", "What a shell has below the lowest energy that is counted, as in the 2s bands of N, O and F, is left out, so its count can be short.", "Energies are from the valence-band top, and states are counted down to −12 eV, or −17 for Ba 5p. A shell may have gaps between its marks, so its centre is a mean and needn't be a level. Weight in a distant band can pull a mark far out, and the centre too.", "The U lowers the filled states of the shell that it acts on and raises the empty ones, so these figures depend on its size.", "In reality the 5f states of Np are much changed by spin–orbit coupling and by correlation, which are left out, so their figures are only a rough guide.", "The shares of the highest filled and the lowest empty state are means over any states that are degenerate with them. Those within 0.3 eV can differ, since a flatter band nearby can outweigh that state.", "The rest of the states lies in shells that aren't named, such as most elements' outer s, or in no orbital, as between the atoms. Most metals' empty p shells aren't projected on, so their neighbours' counts and shares take in part of that weight.", "The empty d shell of Ba is projected on for the shares, and not for the counts.", "The d shells of Ba and Np are wide enough to take in part of the neighbours' states, so their weight in the filled states can be too high.", "These states are calculated without spin–orbit coupling, which would split Ba 5p.", "The remaining notes are on the crystal's structure and ground state.", "The ground state's moments on neptunium are the spins alone, without the orbital moments that spin–orbit coupling brings. The real moments on neptunium, and their order, may be quite different, or they may vanish.", "With spin–orbit coupling a gap in r²SCAN+U is usually too narrow, so it needn't be nearer the real one than the gap without.", "r²SCAN+U can choose the wrong magnetic order, or give one to a crystal that really has none."], "caution": "The crystal's structure or ground state is in some doubt; see the notes after the results.", "values": {"filled_shells": {"Ba 5p": {"electrons_per_atom": 5.9, "centre_eV": -12.24, "lower_mark_eV": -12.4, "upper_mark_eV": -11.5}, "Np 6d": {"electrons_per_atom": 1.5, "centre_eV": -3.74, "lower_mark_eV": -4.5, "upper_mark_eV": -2.7}, "Np 5f": {"electrons_per_atom": 3.8, "centre_eV": -0.83, "lower_mark_eV": -3.1, "upper_mark_eV": -0.1}, "O 2p": {"electrons_per_atom": 4.9, "centre_eV": -2.98, "lower_mark_eV": -4.2, "upper_mark_eV": -1.9}}, "shares_within_0.3_eV_of_the_valence_band_top_percent": {"Np 5f": 84, "O 2p": 13, "Ba 5d": 1, "Np 6d": 1, "the rest": 1}, "shares_within_0.3_eV_of_the_conduction_band_bottom_percent": {"Np 5f": 87, "Ba 5d": 6, "O 2p": 4, "Np 6d": 1, "the rest": 2}, "shares_of_the_highest_filled_state_percent": {"Np 5f": 78, "O 2p": 20, "the rest": 1}, "shares_of_the_lowest_empty_state_percent": {"Np 5f": 84, "Ba 5d": 12, "O 2p": 2, "the rest": 1}}, "structure": {"cell": {"a": 6.233, "b": 8.788, "c": 6.248}, "sites": [["Ba", "4c", 0.0197, 0.25, 0.4928], ["Np", "4a", 0, 0, 0], ["O", "4c", 0.4853, 0.25, 0.5786], ["O", "8d", 0.2241, 0.5426, 0.7245]], "relaxed_in": "r²SCAN+U (U = 1 eV on Np)", "starting_structure": "a calculated one from the Open Quantum Materials Database"}, "ground_state": {"method": "r²SCAN+U", "program": "dft", "energy_above_hull_meV_per_atom": 0, "magnetic_order": "antiferromagnetic"}, "notes_on_the_results": {"notes": ["The highest energy at which Ba 5p holds most of the states is −12.04 eV, and the next band begins 7.30 eV above that.", "The remaining notes are on the crystal's structure and ground state.", "Learned potentials relaxed some other structures of this formula and put them higher, and DFT didn't calculate them, so one may still be lower.", "The electrons with a U may settle in several states, and this is the lowest that a search found in this cell."]}, "run_times": {"this_property": ["r²SCAN+U single point with density of states, 2 runs (20 atoms, 48 k-points, 567-point k-mesh for the density of states, spin-polarised): 3.1 to 3.3 min each on 16 vCPUs (Intel Xeon).", "Of these, the runs added for the analysis of the shells (methods run: r²SCAN+U) used 49 vCPU-minutes.", "Of these, the runs added for the analysis of the band edges (methods run: r²SCAN+U) used 53 vCPU-minutes.", "A calculation may also rest on runs that weren't added for it."]}}